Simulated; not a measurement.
{"formula": "Ti2Pd2Au", "space_group": "Cmcm", "property": "relaxed structure and formation energy", "method": {"name": "r²SCAN", "program": "our DFT code", "known_error": "On alloys and other crystals with few anions or none in our tests, it missed measured formation enthalpies by 0.05 eV per atom and volumes by 1.5% on average. Its competing phases and elements may have used any of our builds. Put on one zero, their energies agreed within 0.13 meV per atom in nine of ten, but about one magnetic run in fifty ended in another state."}, "notes": ["A learned potential took the relaxation's first steps, and DFT finished it. No distortion of lower symmetry was looked for, except any that an order of spins or orbitals brings, so the crystal may be unstable against one.", "The values with spin–orbit coupling rest on a further run, with no atom moved. All the others leave it out. In our tests on six compounds, our DFT code and VASP differed by 0.01 eV per atom on average in the coupling's effect on the formation energy.", "The hull is built from a list of measured and predicted phases of these elements, in the same method. Most of those were relaxed by a learned potential and then loosely by DFT, which in a few left the potential's cell as it was.", "In our tests the cohesive energies of 22 transition metals missed by 0.4 eV per atom on average, and a compound carries its elements' errors in proportion.", "The states at the Fermi level are averaged over about 0.1 eV.", "The formation energy is relative to ω-Ti (lower in r²SCAN than its usual form), fcc Pd (ferromagnetic in r²SCAN, unlike the real metal; the moments lower that metal by about 10 meV per Pd atom) and fcc Au.", "Our list of phases has no other structure of this formula, so none was compared."], "structure": {"cell": {"a": 14.371, "b": 4.744, "c": 4.662}, "sites": [["Ti", "8g", 0.1121, 0.2273, 0.25], ["Pd", "8g", 0.196, 0.7172, 0.25], ["Au", "4c", 0, 0.7037, 0.25]], "relaxed_in": "r²SCAN", "before_relaxation": {"source": "a calculated one, made by putting other elements into a structure from the Materials Project or the Crystallography Open Database and relaxing it with the learned potential PET-OMat", "space_group": "Cmcm", "cell": {"a": 14.484, "b": 4.774, "c": 4.682}, "sites": [["Ti", "8g", 0.1115, 0.2215, 0.25], ["Pd", "8g", 0.1962, 0.7114, 0.25], ["Au", "4c", 0, 0.7034, 0.25]]}}, "values": {"formation_energy_eV_per_atom": -0.578, "energy_above_hull_meV_per_atom": 24, "cohesive_energy_eV_per_atom": 4.78, "band_gap_eV": 0.0, "states_at_fermi_level_per_eV_per_atom": 0.7, "unenhanced_sommerfeld_coefficient_mJ_per_K2_per_mol_of_atoms": 1.66, "density_g_per_cm3": 10.56, "volume_Å3_per_atom": 15.89, "magnetic_order": "none", "formation_energy_with_spin_orbit_eV_per_atom": -0.594, "band_gap_with_spin_orbit_eV": 0.0, "states_at_fermi_level_with_spin_orbit_per_eV_per_atom": 0.7, "dimensions_of_bonding": 3, "is_polar": false, "nearest_neighbours_Å": {"Ti–Pd": 2.62, "Ti–Au": 2.78}, "neighbours": {"Ti": "5 Pd at 2.62 to 2.76 Å, 4 Au (1 at 2.78, 2 at 2.85 and 1 at 2.96 Å) and 3 Ti (2 at 3.18 and 1 at 3.22 Å)", "Pd": "5 Ti at 2.62 to 2.76 Å, 6 Pd (2 at 2.82, 2 at 2.83 and 2 at 3.11 Å) and 1 Au at 2.82 Å", "Au": "8 Ti (2 at 2.78, 4 at 2.85 and 2 at 2.96 Å), 2 Pd at 2.82 Å and 2 Au at 3.03 Å [distorted anticuboctahedron]"}, "lowest_mixture_of_other_formulas": [{"formula": "Ti2Pd3Au", "space_group": "P4mm", "share_of_atoms": 0.72, "formation_energy_eV_per_atom": -0.646, "structure_is_by_analogy": true}, {"formula": "Ti3Au", "space_group": "Pm-3n", "share_of_atoms": 0.16, "formation_energy_eV_per_atom": -0.387, "structure_is_from": "the Materials Project"}, {"formula": "TiPdAu", "space_group": "I4mm", "share_of_atoms": 0.12, "formation_energy_eV_per_atom": -0.63, "structure_is_from": "Alexandria"}], "energy_above_that_mixture_meV_per_atom": 24}, "notes_on_the_results": {"notes": ["No lower state came from starting with parallel or opposed spins."]}, "run_times": {"relaxation_and_ground_state": ["The learned potential PET-MAD, first guess at the structure, which DFT may not use (10 atoms): 18 s on 4 vCPUs (AMD EPYC).", "Our DFT code, r²SCAN single point, 8 runs (10 atoms): from 11 s (192 k-points, light settings) to 31 s (576 k-points) on 4 vCPUs (AMD EPYC), summing to 3.3 min.", "Our DFT code, r²SCAN single point, 3 runs (spin-polarised, light settings): from 9 s (10 atoms, 192 k-points) to 24 s (20 atoms, 96 k-points) on 16 vCPUs, summing to 56 s.", "Our DFT code, r²SCAN relaxation (10 atoms, 240 k-points, 5 steps): 11 s on 16 vCPUs (AMD EPYC).", "Our DFT code, r²SCAN single point with band energies (10 atoms, 270 k-points, bands at 245 k-points): 9 s on 16 vCPUs (AMD EPYC).", "Our DFT code, r²SCAN single point with density of states (10 atoms, 144 k-points, 1,152-point k-mesh for the density of states): 14 s on 16 vCPUs (AMD EPYC).", "Our DFT code, r²SCAN+SOC single point with density of states (10 atoms, 144 k-points, 1,152-point k-mesh for the density of states): 29 s on 16 vCPUs (AMD EPYC).", "Together these used 46 vCPU-minutes."]}}